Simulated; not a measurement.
{"formula": "CaNi4Ag", "space_group": "F-43m", "property": "magnetocrystalline anisotropy and orbital moments", "method": {"name": "r²SCAN with spin–orbit coupling, by second variation with a local stand-in for r²SCAN's exchange–correlation kernel in the spins' response", "program": "dft", "known_error": "We haven't tested its orbital moments against measurements."}, "notes": ["Orbital moments are means over a site's atoms, within atomic spheres, in second variation, and positive where parallel to the atom's spin.", "The finest k-mesh has 432 points, with 58 empty bands and a smearing of 0.1 eV.", "The remaining notes are on the crystal's structure and ground state.", "r²SCAN can give a metal moments that are too large, or that the real one lacks, and can choose the wrong order."], "values": {"anisotropy_constant_MJ_per_m3": null, "spin_magnetisation_T": 0.26, "orbital_moments_μB": {"spins along a": {"Ni": 0.046}}}, "structure": {"cell": {"a": 6.934}, "sites": [["Ca", "4a", 0, 0, 0], ["Ni", "16e", 0.6246, 0.6246, 0.6246], ["Ag", "4c", 0.25, 0.25, 0.25]], "relaxed_in": "r²SCAN", "starting_structure": "a calculated one from the Alexandria database"}, "ground_state": {"method": "r²SCAN", "program": "dft", "energy_above_hull_meV_per_atom": 95, "magnetic_order": "ferromagnetic"}, "notes_on_the_results": {"notes": ["Spin–orbit coupling is added to the collinear state by second variation. In r²SCAN the spin moments within atomic spheres are Ca −0.04, Ni 0.53 μB.", "The crystal and its order are cubic, so to second order in the coupling no direction is favoured. The fourth-order constant that is left isn't calculated. In a metal it is usually some hundredths of a MJ/m³, but can be much more where an atom has a large orbital moment."]}, "run_times": {"this_property": ["r²SCAN single point with force-theorem magnetic anisotropy (6 atoms, 432 k-points, spin-polarised): 24 s on 4 vCPUs (AMD EPYC)."]}}